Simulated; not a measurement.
{"formula": "Ag6InSb", "space_group": "P4/mmm", "property": "optical response and colour of a metal", "method": {"name": "r²SCAN", "program": "dft", "known_error": "In our tests on 21 metals, its reflectance near 633 nm missed the measured one by 4 percentage points in the median, but by 19 to 28 in copper, TiN and AuAl₂, and in an earlier test by 38 in VN."}, "notes": ["The spectrum is that of independent particles, without local fields or spin–orbit coupling. The free electrons' damping isn't calculated, but taken as 0.1 eV. The transitions between bands are smeared by 0.1 eV, and their lifetimes, which would smooth peaks and dips, are left out.", "A reflectance is a flat surface's at normal incidence, and the colour is that of its mirror reflection in daylight. They and ε are means over polarisations. The film is free-standing and has that mean ε, and the sunlight is AM1.5G. The sphere is far smaller than the wavelength, and a value for a range is a mean over photon energy. The dip is the lowest clear local minimum from 390 to 750 nm, and its place is only rough.", "r²SCAN puts the filled d bands of Ag too high, so any transitions from them begin too low, in a true metal by some tenths of an eV.", "The lowest plasmon is taken as the first energy at which ε₁ rises through zero with an ε₂ under 2, or under 5 if that zero is sharp."], "values": {"unscreened_plasma_energy_of_free_electrons_eV": 6.34, "least_unscreened_plasma_energy_over_polarisations_eV": 5.48, "polarisation_of_plasmon_and_onset": "across c", "lowest_plasmon_eV": null, "interband_onset_eV": null, "reflectance_percent": {"450 nm": 65, "550 nm": 61, "633 nm": 68, "650 nm": 69}, "permittivity_at_633_nm": {"ε1": -12, "ε2": 14}, "dip_in_reflectance": {"wavelength_nm": 530, "reflectance_percent": 60}, "interband_ε2": {"0.5 eV": 121, "0.75 eV": 68, "1 eV": 28, "1.25 eV": 17, "1.5 eV": 14, "2 eV": 13, "3 eV": 8.8, "5 eV": 4.3}, "plasmonic_quality_−ε1/ε2_at_633_nm": 0.88, "colour_CIELAB": {"L*": 84, "a*": 5, "b*": -1, "C*": 5}, "sunlight_absorbed_by_an_opaque_piece_percent": 25, "daylight_through_a_10_nm_film_percent": 29, "width_of_hyperbolic_range_eV": 0.0, "absorption_of_a_small_sphere_in_water_um2_per_um3": {"400 to 700 nm": 17, "700 to 1350 nm": 3.3}, "mean_interband_ε2_from_800_to_2500_nm": 43}, "structure": {"cell": {"a": 4.197, "c": 8.561}, "sites": [["Ag", "1a", 0, 0, 0], ["Ag", "1b", 0, 0, 0.5], ["Ag", "4i", 0, 0.5, 0.2442], ["In", "1c", 0.5, 0.5, 0], ["Sb", "1d", 0.5, 0.5, 0.5]], "relaxed_in": "r²SCAN", "starting_structure": "a calculated one from the Alexandria database"}, "ground_state": {"method": "r²SCAN", "program": "dft", "energy_above_hull_meV_per_atom": 64, "magnetic_order": "none"}, "notes_on_the_results": {"notes": ["The free electrons' plasma energy is 6.34 eV (6.7 across c and 5.5 along c). The plasmon is given for light polarised across c, where the crystal conducts best. That polarisation's ε₁ first rises through zero at 8.42 eV, but with an ε₂ of 2.2 that is too damped to count as a plasmon. With such a loss a zero counts only if its width is under a fifth of its energy, and this one's width is more than that energy. That polarisation has no plasmon up to 22 eV.", "Up to 8 eV, the mean ε₂ of the transitions between bands has a local peak of 5.0 at 4.7 eV. For light polarised across c, the ε₂ of the transitions between bands is already over 1 at 0.3 eV, the lowest energy that is looked at, so no onset is given.", "At 633 nm, by axis, ε is −9.2 + 13i across c and −18 + 15i along c. Depending on the polarisation, it reflects 64% across c and 76% along c, a contrast of 12 points.", "Between 0.5 and 5 eV, a small sphere of it in water absorbs with its most prominent peak at 3.96 eV, where its cross-section for each volume is 113 μm² per μm³ and ε is −2.4 + 2.8i for the polarisation that absorbs most. The sphere's plasmon needs ε₁ near −3.5 and a small ε₂.", "From 4.24 eV to 4.57 eV, ε₁ is negative for one polarisation and positive for another. But to count as hyperbolic it has to be larger in size than ε₂ in both, and no such range is 0.05 eV wide. Within that stretch it comes nearest at 4.36 eV, where ε is −2.1 + 4.1i across c and 0.45 + 4.5i along c."]}, "run_times": {"this_property": ["r²SCAN single point with independent-particle optics (8 atoms, 384 k-points, 192-point k-mesh for the optics, 118 bands, k·p interpolation between the k-points): 3.0 min on 4 vCPUs (Intel Xeon)."]}}